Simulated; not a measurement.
{"formula": "Y8P3Te3S", "space_group": "R-3m", "property": "relaxed structure and formation energy", "method": {"name": "r²SCAN+rVV10", "program": "dft"}, "notes": ["A learned potential took the relaxation's first steps, and DFT finished it. No distortion of lower symmetry was looked for, except any that an order of spins or orbitals brings, so the crystal may be unstable against one.", "The values with spin–orbit coupling rest on a further run, with no atom moved. All the others leave it out.", "The hull is built from a list of measured and predicted phases of these elements, in the same method. Most of those were relaxed by a learned potential and then loosely by DFT, which in a few left the potential's cell as it was.", "In our tests the cohesive energies of 22 transition metals missed by 0.4 eV per atom on average, and a compound carries its elements' errors in proportion.", "The states at the Fermi level are averaged over about 0.1 eV.", "A label such as Y1 counts that element's sites, in the structure's order.", "The formation energy is relative to hcp Y (ferromagnetic in r²SCAN+rVV10, unlike the real metal; the moments lower that metal by about 40 meV per Y atom), black P (measured enthalpies usually start from red P or else from white P, which lies higher), trigonal Te and orthorhombic S₈.", "Our list of phases has no other structure of this formula, so none was compared."], "structure": {"cell": {"a": 8.119, "c": 20.764}, "sites": [["Y", "6c", 0, 0, 0.2362], ["Y", "18h", 0.1633, 0.8367, 0.0946], ["P", "9d", 0.5, 0, 0.5], ["Te", "9e", 0.5, 0, 0], ["S", "3b", 0, 0, 0.5]], "relaxed_in": "r²SCAN+rVV10", "before_relaxation": {"source": "a calculated one from the Alexandria database", "space_group": "R-3m", "cell": {"a": 8.14, "c": 20.974}, "sites": [["Y", "6c", 0, 0, 0.2358], ["Y", "18h", 0.1639, 0.8361, 0.0953], ["P", "9d", 0.5, 0, 0.5], ["Te", "9e", 0.5, 0, 0], ["S", "3b", 0, 0, 0.5]]}}, "values": {"formation_energy_eV_per_atom": -1.716, "energy_above_hull_meV_per_atom": 64, "cohesive_energy_eV_per_atom": 5.45, "band_gap_eV": 0.0, "states_at_fermi_level_per_eV_per_atom": 0.39, "unenhanced_sommerfeld_coefficient_mJ_per_K2_per_mol_of_atoms": 0.91, "density_g_per_cm3": 5.12, "volume_Å3_per_atom": 26.34, "magnetic_order": "none", "formation_energy_with_spin_orbit_eV_per_atom": -1.713, "band_gap_with_spin_orbit_eV": 0.0, "states_at_fermi_level_with_spin_orbit_per_eV_per_atom": 0.39, "dimensions_of_bonding": 3, "is_polar": false, "nearest_neighbours_Å": {"Y–P": 2.75, "Y–S": 2.82, "Y–Te": 3.08}, "neighbours": {"Y1": "3 P at 2.75 Å and 3 Te at 3.09 Å [YP₃Te₃ octahedron, angles 82 to 95°]", "Y2": "2 P at 2.76 Å, 1 S at 2.82 Å and 2 Te at 3.08 Å [YP₂STe₂ square pyramid]", "P": "6 Y (2 at 2.75 and 4 at 2.76 Å)", "Te": "6 Y (4 at 3.08 and 2 at 3.09 Å)", "S": "6 Y at 2.82 Å"}, "shortest_distances_of_other_pairs_Å": {"Y–Y": 3.73}, "lowest_mixture_of_other_formulas": [{"formula": "Y2PTe", "space_group": "P6_3/mmc", "share_of_atoms": 0.733, "formation_energy_eV_per_atom": -1.838, "structure_is_by_analogy": true}, {"formula": "Y4PS3", "space_group": "I4/mmm", "share_of_atoms": 0.133, "formation_energy_eV_per_atom": -2.252, "structure_is_from": "Alexandria"}, {"formula": "Y2TeS", "space_group": "P6_3/mmc", "share_of_atoms": 0.067, "formation_energy_eV_per_atom": -1.982, "structure_is_by_analogy": true}, {"formula": "Y", "share_of_atoms": 0.067}], "energy_above_that_mixture_meV_per_atom": 64}, "notes_on_the_results": {"notes": ["Through its 3 P and 3 Te, Y1 shares edges with 12 Y, and corners with 6 Y (Y–P/Te–Y 180°). Through its 2 P, 2 Te and 1 S, Y2 shares edges with 8 Y, and corners with 9 Y (Y–P/Te/S–Y 92 to 180°).", "No lower state came from starting with parallel spins."], "on_the_method": {"known_error": "On compounds with a large volume per atom in our tests, it missed measured formation enthalpies by 0.06 eV per atom and volumes by 1.7% on average. Its competing phases and elements may have used any of our builds. Put on one zero, their energies agreed within 0.13 meV per atom in nine of ten, but about one magnetic run in fifty ended in another state."}}, "run_times": {"relaxation_and_ground_state": ["The learned potential PET-MAD, first guess at the structure, which DFT may not use (15 atoms): 10 s on 4 vCPUs (Intel Xeon).", "r²SCAN+rVV10 single point, 2 runs (15 atoms): 15 s (108 k-points, light settings) and 27 s (3×3×3 k-mesh, spin-polarised) on 4 vCPUs (Intel Xeon).", "r²SCAN+rVV10 single point, 3 runs (15 atoms): from 9 s (6×6×6 k-mesh) to 17 s (108 k-points, spin-polarised, light settings) on 16 vCPUs (Intel Xeon), summing to 38 s.", "r²SCAN+rVV10 relaxation (15 atoms, 100 k-points, 5 steps): 15 s on 16 vCPUs (Intel Xeon).", "r²SCAN+rVV10 single point with band energies (15 atoms, 5×5×5 k-mesh, bands at 65 k-points): 20 s on 16 vCPUs (Intel Xeon).", "r²SCAN+rVV10 single point with density of states (15 atoms, 4×4×4 k-mesh, 8×8×8 k-mesh for the density of states): 16 s on 16 vCPUs (Intel Xeon).", "r²SCAN+rVV10+SOC single point with density of states (15 atoms, 4×4×4 k-mesh, 8×8×8 k-mesh for the density of states): 50 s on 16 vCPUs (Intel Xeon).", "Together these used 41 vCPU-minutes."]}}